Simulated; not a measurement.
{"formula": "Co3Ge", "space_group": "Cmcm", "property": "optical response and colour of a metal", "method": {"name": "r²SCAN", "program": "dft", "known_error": "In our tests on 21 metals, its reflectance near 633 nm missed the measured one by 4 percentage points in the median, but by 19 to 28 in copper, TiN and AuAl₂, and in an earlier test by 38 in VN."}, "notes": ["The spectrum is that of independent particles, without local fields or spin–orbit coupling. The free electrons' damping isn't calculated, but taken as 0.1 eV. The transitions between bands are smeared by 0.1 eV, and their lifetimes, which would smooth peaks and dips, are left out.", "A reflectance is a flat surface's at normal incidence, and the colour is that of its mirror reflection in daylight. They and ε are means over polarisations. The film is free-standing and has that mean ε, and the sunlight is AM1.5G. The sphere is far smaller than the wavelength, and a value for a range is a mean over photon energy. The dip is the lowest clear local minimum from 390 to 750 nm, and its place is only rough.", "These are the figures of the magnetic order that is given, and can change much with that order. The plasma energy and colour can be far off if the moments are false.", "The lowest plasmon is taken as the first energy at which ε₁ rises through zero with an ε₂ under 2, or under 5 if that zero is sharp. The strongest peak of energy loss can lie far higher. Over 8 eV ε₁ often grazes zero, so the plasmon can be many eV wide, and another zero could have counted. Its energy hasn't been tested against measurement.", "The remaining notes are on the crystal's structure and ground state.", "r²SCAN puts the magnetic metals Cr, Fe and Co too low in energy beside many of their compounds, so one that has been made can seem unstable, most of all where that element is among its competing phases.", "r²SCAN can give a metal moments that are too large, or that the real one lacks, and can choose the wrong order."], "values": {"unscreened_plasma_energy_of_free_electrons_eV": 5.26, "least_unscreened_plasma_energy_over_polarisations_eV": 4.67, "polarisation_of_plasmon_and_onset": "along c", "lowest_plasmon_eV": 20.36, "interband_onset_eV": null, "reflectance_percent": {"450 nm": 53, "550 nm": 58, "633 nm": 53, "650 nm": 53}, "permittivity_at_633_nm": {"ε1": 0.76, "ε2": 20}, "dip_in_reflectance": {"wavelength_nm": 640, "reflectance_percent": 53}, "interband_ε2": {"0.5 eV": 55, "0.75 eV": 37, "1 eV": 33, "1.25 eV": 26, "1.5 eV": 20, "2 eV": 20, "3 eV": 12, "5 eV": 8.1}, "colour_CIELAB": {"L*": 80, "a*": -4, "b*": 3, "C*": 5}, "sunlight_absorbed_by_an_opaque_piece_percent": 39, "daylight_through_a_10_nm_film_percent": 22, "width_of_hyperbolic_range_eV": 0.0, "absorption_of_a_small_sphere_in_water_um2_per_um3": {"400 to 700 nm": 16, "700 to 1350 nm": 5.7}, "mean_interband_ε2_from_800_to_2500_nm": 32}, "structure": {"cell": {"a": 6.019, "b": 7.812, "c": 3.842}, "sites": [["Co", "4c", 0, 0.1068, 0.25], ["Co", "8g", 0.2311, 0.3816, 0.25], ["Ge", "4c", 0, 0.6532, 0.25]], "relaxed_in": "r²SCAN", "starting_structure": "a calculated one from the Open Quantum Materials Database"}, "ground_state": {"method": "r²SCAN", "program": "dft", "energy_above_hull_meV_per_atom": 60, "magnetic_order": "ferromagnetic"}, "notes_on_the_results": {"notes": ["The free electrons' plasma energy is 5.26 eV (5.1 along a, 4.7 along b and 5.9 along c). The plasmon is given for light polarised along c, where the crystal conducts best. That polarisation's ε₁ first rises through zero at 3.44 eV, but with an ε₂ of 9.2 that is too damped to count as a plasmon. The lowest zero that is sharp, or has little loss, is the plasmon at 20.36 eV.", "Up to 8 eV, the mean ε₂ of the transitions between bands has a local peak of 9.5 at 6.2 eV. For light polarised along c, the ε₂ of the transitions between bands is already over 1 at 0.3 eV, the lowest energy that is looked at, so no onset is given. A clear window, in which it stays under 1 just above the plasmon, is looked for only where the plasmon lies under 5 eV.", "At 633 nm, by axis, ε is 0.91 + 22i along a, 3.6 + 20i along b and −2.2 + 17i along c. Depending on the polarisation, it reflects 54% along a, 51% along b and 54% along c, a contrast of 3 points.", "The absorption of a small sphere of it in water has no strong, clear peak between 0.5 and 5 eV, but rises to 47 μm² per μm³ by 5 eV. The sphere's plasmon needs ε₁ near −3.5 and a small ε₂.", "From 1.55 eV to 2.18 eV, ε₁ is negative for one polarisation and positive for another, and that is the widest of several such stretches. But to count as hyperbolic it has to be larger in size than ε₂ in both, and no such range is 0.05 eV wide. Within that stretch it comes nearest at 1.93 eV, where ε is 0.93 + 22i along a, 3.2 + 20i along b and −2.7 + 17i along c.", "The remaining notes are on the crystal's structure and ground state.", "Another structure of this formula, one built by analogy with a form of Fe₃Ge, in space group Fm-3m, lies 25 meV per atom below the crystal."]}, "run_times": {"this_property": ["r²SCAN single point with independent-particle optics (8 atoms, 1,000 k-points, 61 empty bands, spin-polarised): 9.9 min on 16 vCPUs (AMD EPYC)."]}}